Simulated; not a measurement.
{"formula": "Dy2S3", "space_group": "Pnma", "property": "the band gap in LAK, TASK, mTASK or HLE17, semilocal stand-ins for a hybrid", "method": {"name": "a meta-GGA made for gaps, starting from the crystal as relaxed in r²SCAN", "program": "VASP 6.6.1", "settings": {"functional": "mTASK"}, "run_in": "mTASK", "in_general": "Each meta-GGA is self-consistent on the ground state's structure and magnetic order, without spin–orbit coupling. In our tests against measured gaps, mean errors for s–p semiconductors and wide-gap insulators were: TASK +0.1 and −0.5 eV, mTASK +0.4 and +0.5, LAK −0.2 and −2.4, HLE17 −0.3 and −1.7, and r²SCAN −0.6 and −2.5. All were low for oxides with empty d shells, and TASK averaged −0.7 in oxides and fluorides. VASP gives the levels, and our own scripts find the band edges. Any check in GPAW calls Libxc through a wrapper of our own for LAK and HLE17, and makes some of its PAW files afresh.", "caveats": ["Our PAW files hold the 4f electrons of Dy in the core, as those of a trivalent ion, so its 4f moments and levels are left out unless a method treats that shell by name."]}, "values": {"band_gap_in_mTASK_in_eV": 1.89, "excess_of_the_least_direct_gap_over_the_band_gap_in_mTASK_in_eV": 0.05}, "structure": {"cell": {"a": 7.303, "b": 3.876, "c": 15.158}, "sites": [["Dy", "4c", 0.1392, 0.25, 0.2049], ["Dy", "4c", 0.2661, 0.25, 0.9575], ["S", "4c", 0.0105, 0.25, 0.3927], ["S", "4c", 0.1521, 0.25, 0.7816], ["S", "4c", 0.377, 0.25, 0.5679]], "relaxed_in": "r²SCAN", "starting_structure": "a measured one from the Crystallography Open Database"}, "notes_on_the_results": {"notes": ["Band gap in mTASK, by VASP, on the structure that r²SCAN gave: 1.89 eV, indirect, from a point near k = (0.4, 0, 0) to Γ. The least direct gap is 1.94 eV, at Γ. Here k is in the reciprocal axes of the conventional cell.", "Band gap in r²SCAN itself, by our DFT code in the ground state: 1.03 eV, indirect, from a point near k = (0.4, 0, 0) to Γ."]}, "run_times": {"this_calculation": ["VASP, mTASK ground state and band-edge search (20 atoms, 24 k-points): 9.6 min on 16 vCPUs (Intel Xeon)."]}}